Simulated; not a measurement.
{"formula": "LaIrSn", "space_group": "Pnma", "property": "plasma frequency and Fermi velocity", "method": {"name": "r²SCAN", "program": "The DFT code and BoltzTraP2 26.3.1", "known_error": "In our tests on 28 metals, its plasma frequencies missed the measured ones by 13% in the median and were mostly too high, most of all in the magnets Fe and FeSn, at 1.7 and 2.6 times the measured."}, "notes": ["BoltzTraP2 interpolated the bands from 882 irreducible k-points. The sums over the Fermi surface are at 300 K, without spin–orbit coupling. The plasma frequency is Drude's, unscreened. All electrons are taken to have one mean free path λ, which isn't calculated. Correlations that make electrons heavier are left out."], "structure": {"cell": {"a": 7.385, "b": 4.68, "c": 8.076}, "sites": [["La", "4c", 0.0341, 0.25, 0.1809], ["Ir", "4c", 0.2766, 0.25, 0.8943], ["Sn", "4c", 0.1522, 0.25, 0.5725]], "relaxed_in": "r²SCAN", "starting_structure": "a calculated one from the Alexandria database"}, "values": {"plasma_frequency_eV": 2.86, "rms_fermi_velocity_1e5_m_per_s": 3.58, "resistivity_times_mean_free_path_1e-16_ohm_m2": 25.6, "lowest_plasma_frequency_eV": 2.58, "highest_plasma_frequency_eV": 3.14, "resistivity_times_mean_free_path_along_best_axis_1e-16_ohm_m2": 23.1, "resistivity_times_mean_free_path_along_worst_axis_1e-16_ohm_m2": 28.8}, "ground_state": {"method": "r²SCAN", "program": "dft", "energy_above_hull_meV_per_atom": 15, "magnetic_order": "none"}, "notes_on_the_results": {"notes": ["The plasma frequency is 3.14 eV along b, 2.84 along a and 2.58 along c, with a root mean square of 2.86. On their own k-mesh, these sums have 0.57 states per eV and atom at the Fermi level.", "The resistivity times λ is 23.1 × 10⁻¹⁶ Ω m² along b, 25.3 along a and 28.8 along c, with a harmonic mean of 25.6.", "The remaining notes are on the crystal's structure and ground state.", "The crystal lies 15 meV per atom above another structure of this formula, one from the Materials Project in space group P-62m."]}, "run_times": {"this_property": ["r²SCAN single point with band energies, 7 runs (12 atoms, 168 k-points): from 19 s (bands at 60 k-points) to 47 s (bands at 882 k-points) on 16 vCPUs, summing to 3.5 min.", "BoltzTraP2, band interpolation and Boltzmann transport, 4 runs (12 atoms, 8 bands): from 2 s (60 irreducible k-points) to 5 s (882 irreducible k-points) on 4 vCPUs (AMD EPYC), summing to 13 s.", "Together these used 57 vCPU-minutes."]}}